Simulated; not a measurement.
{"formula": "La2Fe2Si2B", "space_group": "C2/m", "property": "Bader charges", "method": {"name": "r²SCAN, with Bader's analysis of the density", "program": "our DFT code", "known_error": "In our tests on over 100 crystals, our DFT code's and VASP's mean charges of an element differed by 0.01 e in the median, and by about 0.3 e at most, in perchlorates, where our DFT code's match a calculation with all the electrons."}, "notes": ["A Bader charge is not an oxidation state: in a salt it's usually smaller, and in an alloy it also counts how the atoms share the space.", "Our own script averages the atoms' charges, and gives any maximum of the density on a bond between two like atoms of a non-metal or metalloid to those atoms.", "Electrons between the atoms, as in an electride, count as an atom's unless the density has a maximum there.", "The remaining notes are on the crystal's structure and ground state.", "r²SCAN puts the magnetic metals Cr, Fe and Co too low in energy beside many of their compounds, so one that has been made can seem unstable, most of all where that element is among its competing phases.", "r²SCAN can give a metal moments that are too large, or that the real one lacks, and can choose the wrong order."], "structure": {"cell": {"a": 11.217, "b": 4.155, "c": 7.269, "beta": 129.72}, "sites": [["La", "4i", 0.4425, 0, 0.6969], ["Fe", "4i", 0.1999, 0, 0.0883], ["Si", "4i", 0.1912, 0, 0.7624], ["B", "2a", 0, 0, 0]], "relaxed_in": "r²SCAN", "starting_structure": "a guess, made by putting other elements into a structure that a learned potential had relaxed, and scaling its cell"}, "values": {"mean_charges_e": {"La": 1.51, "Fe": -0.38, "Si": -0.7, "B": -0.86}, "mean_basin_volumes_Å3": {"La": 22.0, "Fe": 14.8, "Si": 21.5, "B": 13.6}}, "ground_state": {"method": "r²SCAN", "program": "our DFT code", "energy_above_hull_meV_per_atom": 101, "magnetic_order": "antiferromagnetic"}, "run_times": {"this_property": ["Our DFT code, r²SCAN single point with Bader charges (7 atoms, 672 k-points, spin-polarised): 77 s on 16 vCPUs (AMD EPYC)."]}}